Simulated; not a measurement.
{"formula": "Sc3SeS3", "space_group": "I4_132", "property": "orbital make-up of the electronic states", "method": {"name": "r²SCAN, with Löwdin's projections of the states", "program": "our DFT code", "known_error": "In our tests on 61 crystals, our DFT code and VASP agreed within 0.05 eV on a centre and 1 point on a share nine times in ten, but another choice of orbitals often changes a share by 10 to 60% of itself, and typically moves a centre by 0.1 eV, or by 0.3 for an early metal's d and 0.7 for a metal's p."}, "notes": ["Our DFT code projects the states on free atoms' orbitals, made orthogonal by Löwdin's method, and our own script averages over energy, so counts and shares are approximate.", "A shell's centre is the mean energy of the middle 80% of its filled states, over all its element's atoms, and its marks are the means around their 10% and 90% points. Its count includes its share of the bonds, so a formally empty shell has one too.", "Energies are from the Fermi level, and states are counted down to −17 eV. A shell may have gaps between its marks, so its centre is a mean and needn't be a level. Weight in a distant band can pull a mark far out, and the centre too.", "Densities of states are of both spins, and are converged to about 5%, except beside narrow peaks and in dips. Those at the Fermi level are averaged over about 0.1 eV, so beside a steep edge they take in its tail.", "The rest of the states lies in shells that aren't named, such as most elements' outer s, or in no orbital, as between the atoms. Most metals' empty p shells aren't projected on, so their neighbours' counts and shares take in part of that weight.", "The d shell of Sc is wide enough to take in part of the neighbours' states, so its weight in the filled states and at the Fermi level can be too high.", "These states are calculated without spin–orbit coupling, which would split Se 4p."], "values": {"filled_shells": {"Sc 3d": {"electrons_per_atom": 1.7, "centre_eV": null, "lower_mark_eV": null, "upper_mark_eV": -0.5}, "Se 4p": {"electrons_per_atom": 4.8, "centre_eV": -4.99, "lower_mark_eV": -6.4, "upper_mark_eV": -3.3}, "S 3p": {"electrons_per_atom": 4.8, "centre_eV": -4.29, "lower_mark_eV": -5.7, "upper_mark_eV": -3.1}}, "states_at_the_fermi_level_per_eV_per_atom": 0.38, "mean_states_per_eV_per_atom_in_ranges_from_the_fermi_level": {"−1.5 to 0 eV": 0.096, "−0.3 to 0 eV": 0.28, "0 to 0.3 eV": 0.48, "0 to 1.5 eV": 0.95}, "shares_at_the_fermi_level_percent": {"Sc 3d": 85, "S 3p": 8, "Se 4p": 2, "the rest": 6}, "states_at_the_fermi_level_per_eV_per_atom_of_its_element": {"Sc 3d": 0.76, "Se 4p": 0.044, "S 3p": 0.067}}, "structure": {"cell": {"a": 10.58}, "sites": [["Sc", "24g", 0.125, 0.1358, 0.3858], ["Se", "8a", 0.125, 0.125, 0.125], ["S", "24h", 0.125, 0.3694, 0.8806]], "relaxed_in": "r²SCAN", "starting_structure": "a calculated one from the Alexandria database"}, "ground_state": {"method": "r²SCAN", "program": "our DFT code", "energy_above_hull_meV_per_atom": 48, "magnetic_order": "none"}, "notes_on_the_results": {"notes": ["Part of Sc 3d lies far down, among the s bands, which pull its lower mark down to −10.3 eV, and can pull its centre too, which comes out at −4.21 eV, so neither is given as a value.", "Within 1.5 eV of the Fermi level the density of states, per eV and atom and averaged over about 0.1 eV, is highest (1.80) at the upper end of that range. Unaveraged, it is under 0.002, as in a gap or a very light band, from about −2.28 to −0.93 eV.", "The remaining notes are on the crystal's structure and ground state.", "The ground state's Fermi level lies about 1.0 eV above a gap of about 1.3 eV, with 4 electrons between them for every 28 atoms."]}, "run_times": {"this_property": ["Our DFT code, r²SCAN single point with density of states (28 atoms, 5×5×5 k-mesh, 9×9×9 k-mesh for the density of states): 67 s on 16 vCPUs (AMD EPYC)."]}}